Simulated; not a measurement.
{"formula": "SnGeSe3", "space_group": "P2_1/c", "property": "one free layer's structure and bands, and the energy to peel it off the crystal", "method": {"name": "r²SCAN+rVV10, with HSE06 for the gap that is marked so", "program": "dft", "known_error": "In our tests its exfoliation energies lay within the wide scatter of measurements for three crystals and 35% under the one measurement for a fourth, the gaps of 11 monolayers were on average a fifth narrower than tunnelling spectra give on a substrate (which itself narrows them), and the ionisation energies of three dichalcogenides were within 0.15 eV of the usual values on a substrate, so that with the narrow gaps their affinities came out 0.4 to 0.6 eV too large, while wide-gap BN's ionisation energy was 1.5 eV too small. Those tests were all without HSE06."}, "notes": ["Energies are for each Å² that the layer has in the crystal.", "X lies along the layer's a, and Y along its b.", "The layer's other figures leave out spin–orbit coupling.", "The shortest contact between the crystal's layers is Se–Se.", "The layer was relaxed with about 14 Å of vacuum between its images, keeping its symmetry, and wasn't tested for distortions or unstable vibrations. Its cell is converged to about 0.3% by its stress, with any steps made between relaxations in fixed cells.", "The space group and the ground state are the bulk crystal's, as are the sizes of the errors in the later notes, though their warnings about the method hold for the layer too."], "caution": "Some of these results are doubtful; see the notes after them.", "values": {"exfoliation_energy_meV_per_Å2": null, "exfoliation_energy_without_relaxing_the_layer_meV_per_Å2": 24.4, "layer_band_gap_eV": null, "layer_spacing_in_the_crystal_Å": 7.24, "shortest_contact_between_layers_Å": 3.54}, "structure": {"free_layer": {"layer_group_in_its_standard_setting": "p2_1/b11", "cell": {"a": 7.138, "b": 10.974, "gamma": 90.0}, "columns": ["element", "x", "y", "height_Å"], "atoms": [["Sn", 0.2453, 0.4399, -0.913], ["Sn", 0.7453, 0.0601, -0.913], ["Sn", 0.2547, 0.9399, 0.913], ["Sn", 0.7547, 0.5601, 0.913], ["Ge", 0.3988, 0.7814, -2.338], ["Ge", 0.8988, 0.7186, -2.338], ["Ge", 0.1012, 0.2814, 2.338], ["Ge", 0.6012, 0.2186, 2.338], ["Se", 0.1568, 0.725, -3.829], ["Se", 0.6568, 0.775, -3.829], ["Se", 0.3579, 0.9858, -1.647], ["Se", 0.8579, 0.5142, -1.647], ["Se", 0.394, 0.6697, -0.344], ["Se", 0.894, 0.8304, -0.344], ["Se", 0.106, 0.1696, 0.344], ["Se", 0.606, 0.3304, 0.344], ["Se", 0.1421, 0.4858, 1.647], ["Se", 0.6421, 0.0142, 1.647], ["Se", 0.3432, 0.225, 3.829], ["Se", 0.8432, 0.275, 3.829]], "relaxed_in": "r²SCAN+rVV10"}, "bulk_crystal": {"cell": {"a": 7.493, "b": 10.452, "c": 7.269, "beta": 105.01}, "sites": [["Sn", "4e", 0.1272, 0.0906, 0.2505], ["Ge", "4e", 0.3201, 0.7041, 0.5055], ["Se", "4e", 0.0416, 0.683, 0.9378], ["Se", "4e", 0.2256, 0.495, 0.4031], ["Se", "4e", 0.4854, 0.2031, 0.674]], "relaxed_in": "r²SCAN+rVV10", "starting_structure": "a calculated one from the Open Quantum Materials Database"}}, "ground_state": {"method": "r²SCAN+rVV10", "program": "dft", "energy_above_hull_meV_per_atom": 7, "magnetic_order": "none"}, "notes_on_the_results": {"notes": ["As the free layer relaxes it breaks or forms bonds (Se–Sn goes from 3.30 to 2.79 Å), so it's no longer the crystal's layer. So the relaxed layer's figures are unreliable, and none is given as a value. Its structure is given as its runs left it.", "The layer's gap comes out indirect, with its valence top at Γ and its conduction bottom at a point 0.5 of the way from Γ to X, but by under 0.1 eV, too little for the method to settle.", "In HSE06, by the DFT code, at the same positions and without spin–orbit coupling, the layer's gap is 2.16 eV, direct or nearly so. The crystal's gap in HSE06 is 1.46 eV.", "In the DFT code's r²SCAN+rVV10, the layer's gap is 1.69 eV with spin–orbit coupling and 1.70 eV without.", "The remaining notes are on the crystal's structure and ground state.", "At its size, the gap in r²SCAN+rVV10 is typically 20 to 40% too narrow, by our tests, and can be under half the real one."]}, "run_times": {"this_property": ["r²SCAN+rVV10 single point, 12 runs (20 atoms): from 10 s (48 k-points) to 18 s (12 k-points, cell with vacuum) on 16 vCPUs (AMD EPYC), summing to 2.7 min.", "r²SCAN+rVV10 single point (20 atoms, 6 k-points, cell with vacuum): 34 s on 4 vCPUs (Intel Xeon).", "r²SCAN+rVV10 relaxation in a fixed cell, 6 runs (20 atoms, 12 k-points, cell with vacuum): from 27 s (8 steps) to 40 s (10 steps) on 16 vCPUs (AMD EPYC), summing to 3.2 min.", "r²SCAN+rVV10 single point with band energies, 4 runs (20 atoms, cell with vacuum): from 33 s (8 k-points, bands at 29 k-points) to 53 s (8 k-points, bands at 34 k-points) on 16 vCPUs (AMD EPYC), summing to 2.8 min.", "HSE06 single point with band energies, 2 runs (20 atoms, bands at 2 k-points): 43 s (4 k-points, cell with vacuum) and 44 s (45 k-points) on 32 vCPUs (AMD EPYC).", "r²SCAN+rVV10+SOC single point with band energies (20 atoms, 6 k-points, bands at 15 k-points, cell with vacuum): 95 s on 16 vCPUs (AMD EPYC).", "Together these used 3.6 vCPU-hours."]}}